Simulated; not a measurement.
{"formula": "KAg11V4O16", "space_group": "Pbca", "property": "a calculation that gave no result", "of": "the gap in a hybrid made for molecules, with unscreened exchange at long range", "method": {"name": "a long-range corrected hybrid, starting from the crystal as relaxed in r²SCAN", "program": "The DFT code for the ground state", "settings": {"hybrid": "LC-wPBE"}, "in_general": "CAM-B3LYP (Yanai et al., 2004) and LC-ωPBE (Vydrov and Scuseria, 2006) lack a crystal's screening. Spin–orbit coupling and zero-point motion are left out. Allowing for those, in our tests CAM-B3LYP's gaps were 1 to 3 eV too wide in semiconductors and main-group oxides, and LC-ωPBE's 4 to 5, reaching 5 and 7 with partly filled d shells. CAM-B3LYP was within about 1 eV in alkali halides and alkaline-earth fluorides. The DFT code gives the levels and the moments. Our own scripts find the band edges, taking levels between the k-mesh's points from a like hybrid of shorter range."}, "notes": ["Its times may leave out other runs that it had begun."], "structure": {"cell": {"a": 10.421, "b": 16.594, "c": 10.612}, "sites": [["K", "4a", 0, 0, 0], ["Ag", "4b", 0, 0, 0.5], ["Ag", "8c", 0.0245, 0.1365, 0.276], ["Ag", "8c", 0.0307, 0.6348, 0.7913], ["Ag", "8c", 0.2106, 0.625, 0.9903], ["Ag", "8c", 0.2113, 0.1227, 0.4732], ["Ag", "8c", 0.2459, 0.2441, 0.7611], ["V", "8c", 0, 0.231, 0.9837], ["V", "8c", 0.2401, 0.003, 0.7346], ["O", "8c", 0.0825, 0.6667, 0.4237], ["O", "8c", 0.0804, 0.0005, 0.6851], ["O", "8c", 0.089, 0.2066, 0.5826], ["O", "8c", 0.1042, 0.1786, 0.8884], ["O", "8c", 0.106, 0.714, 0.1145], ["O", "8c", 0.181, 0.0797, 0.1761], ["O", "8c", 0.1869, 0.5876, 0.6762], ["O", "8c", 0.2429, 0.0032, 0.8969]], "relaxed_in": "r²SCAN", "starting_structure": "a measured one from the Crystallography Open Database"}, "notes_on_the_results": {"notes": ["For this cell, the quick way to the hybrid's levels needs more memory than its run had here, and the other way might outlast the hours that it's given."]}, "run_times": {"this_calculation": ["The DFT code, check of an input that wasn't run, unfinished: 31 s on 32 vCPUs (Intel Xeon)."]}}